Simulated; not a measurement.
{"formula": "Ba6As2I3Cl", "space_group": "C2/m", "property": "plasma frequency and Fermi velocity", "method": {"name": "r²SCAN+rVV10", "program": "The DFT code and BoltzTraP2 26.3.1", "known_error": "In our tests on 28 metals, its plasma frequencies missed the measured ones by 13% in the median and were mostly too high, most of all in the magnets Fe and FeSn, at 1.7 and 2.6 times the measured."}, "notes": ["BoltzTraP2 interpolated the bands from 398 irreducible k-points. The sums over the Fermi surface are at 300 K, without spin–orbit coupling. The plasma frequency is Drude's, unscreened. All electrons are taken to have one mean free path λ, which isn't calculated. Correlations that make electrons heavier are left out."], "values": {"plasma_frequency_eV": 2.91, "rms_fermi_velocity_1e5_m_per_s": 5.75, "resistivity_times_mean_free_path_1e-16_ohm_m2": 34.0, "lowest_plasma_frequency_eV": 2.78, "highest_plasma_frequency_eV": 2.99, "resistivity_times_mean_free_path_along_best_axis_1e-16_ohm_m2": 32.7, "resistivity_times_mean_free_path_along_worst_axis_1e-16_ohm_m2": 35.9}, "structure": {"cell": {"a": 8.175, "b": 14.168, "c": 8.542, "beta": 108.59}, "sites": [["Ba", "4i", 0.2305, 0, 0.2143], ["Ba", "8j", 0.2424, 0.3293, 0.2158], ["As", "4g", 0, 0.1669, 0], ["I", "2c", 0, 0, 0.5], ["I", "4h", 0, 0.3348, 0.5], ["Cl", "2b", 0, 0.5, 0]], "relaxed_in": "r²SCAN+rVV10", "starting_structure": "a calculated one from the Alexandria database"}, "ground_state": {"method": "r²SCAN+rVV10", "program": "dft", "energy_above_hull_meV_per_atom": 6, "magnetic_order": "none"}, "notes_on_the_results": {"notes": ["The plasma frequency is 2.99 eV along b, 2.96 at 3° from a and 2.78 at 3° from the normal to the ab plane, with a root mean square of 2.91. On their own k-mesh, these sums have 0.38 states per eV and atom at the Fermi level.", "The resistivity times λ is 32.7 × 10⁻¹⁶ Ω m² along b, 33.6 at 3° from a and 35.9 at 3° from the normal to the ab plane, with a harmonic mean of 34.0."]}, "run_times": {"this_property": ["r²SCAN+rVV10 single point with band energies, 5 runs (12 atoms, 96 k-points): from 21 s (bands at 55 k-points) to 63 s (bands at 320 k-points) on 16 vCPUs, summing to 2.8 min.", "BoltzTraP2, band interpolation and Boltzmann transport, 3 runs (12 atoms, 5 bands): from 3 s (150 irreducible k-points) to 5 s (55 irreducible k-points) on 4 vCPUs (Intel Xeon), summing to 11 s.", "Together these used 46 vCPU-minutes."]}}